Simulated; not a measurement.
{"formula": "TaIrS4", "space_group": "Pmn2_1", "property": "electric field gradients and quadrupole couplings", "method": {"name": "r²SCAN+rVV10", "program": "dft", "known_error": "These runs use's own PAW data, which differ from the ground state's."}, "notes": ["The gradients are for atoms at rest. Vzz is the tensor's principal value of largest size. A coupling is the size of eQVzz/h, for the isotope's tabulated quadrupole moment Q (Stone, IAEA, INDC(NDS)-0833, 2021). A site's number counts its element's sites in the structure's order.", "Spin–orbit coupling is left out, which can move the gradients at and beside Ir and Ta. In our tests it moved some heavy elements' by next to nothing, and Bi's in Bi₂Se₃ by over half."], "caution": "The crystal's structure or ground state is in some doubt; see the notes after the results.", "structure": {"cell": {"a": 3.469, "b": 11.284, "c": 11.86}, "sites": [["Ir", "2a", 0, 0.035, 0], ["Ir", "2a", 0, 0.241, 0.4965], ["Ta", "2a", 0, 0.551, 1.0031], ["Ta", "2a", 0, 0.7567, 0.4957], ["S", "2a", 0, 0.0581, 0.3953], ["S", "2a", 0, 0.1886, 0.8607], ["S", "2a", 0, 0.3493, 0.1088], ["S", "2a", 0, 0.393, 0.6378], ["S", "2a", 0, 0.5549, 0.3911], ["S", "2a", 0, 0.7, 0.8667], ["S", "2a", 0, 0.8523, 0.1006], ["S", "2a", 0, 0.9076, 0.6304]], "relaxed_in": "r²SCAN+rVV10", "starting_structure": "a guess, made by putting other elements into another crystal's structure, and relaxing or resizing it with learned potentials"}, "values": {"sites": {"Ir1": {"Vzz_1e21_V_per_m2": 8.98, "asymmetry": 0.62, "Vzz_axis": "towards a neighbouring S", "isotope": "191Ir", "quadrupole_coupling_size_MHz": 177, "highest_NQR_line_MHz": 94.0}, "Ir2": {"Vzz_1e21_V_per_m2": 9.89, "asymmetry": 0.6, "Vzz_axis": "towards a neighbouring S", "isotope": "191Ir", "quadrupole_coupling_size_MHz": 195, "highest_NQR_line_MHz": 103}, "Ta1": {"Vzz_1e21_V_per_m2": -17.6, "asymmetry": 0.02, "isotope": "181Ta", "quadrupole_coupling_size_MHz": 1352, "highest_NQR_line_MHz": 290}, "Ta2": {"Vzz_1e21_V_per_m2": -17.5, "asymmetry": 0.01, "isotope": "181Ta", "quadrupole_coupling_size_MHz": 1343, "highest_NQR_line_MHz": 288}, "S1": {"Vzz_1e21_V_per_m2": -7.61, "asymmetry": 0.14, "isotope": "33S", "quadrupole_coupling_size_MHz": 12.8, "highest_NQR_line_MHz": 6.41}, "S2": {"Vzz_1e21_V_per_m2": 9.66, "asymmetry": 0.17, "isotope": "33S", "quadrupole_coupling_size_MHz": 16.2, "highest_NQR_line_MHz": 8.15}, "S3": {"Vzz_1e21_V_per_m2": -4.01, "asymmetry": 0.2, "isotope": "33S", "quadrupole_coupling_size_MHz": 6.73, "highest_NQR_line_MHz": 3.39}, "S4": {"Vzz_1e21_V_per_m2": 9.78, "asymmetry": 0.17, "isotope": "33S", "quadrupole_coupling_size_MHz": 16.4, "highest_NQR_line_MHz": 8.25}, "S5": {"Vzz_1e21_V_per_m2": -4.28, "asymmetry": 0.16, "isotope": "33S", "quadrupole_coupling_size_MHz": 7.18, "highest_NQR_line_MHz": 3.61}, "S6": {"Vzz_1e21_V_per_m2": -10.6, "asymmetry": 0.44, "isotope": "33S", "quadrupole_coupling_size_MHz": 17.8, "highest_NQR_line_MHz": 9.2}, "S7": {"Vzz_1e21_V_per_m2": -7.66, "asymmetry": 0.14, "isotope": "33S", "quadrupole_coupling_size_MHz": 12.9, "highest_NQR_line_MHz": 6.45}, "S8": {"Vzz_1e21_V_per_m2": -10.6, "asymmetry": 0.44, "isotope": "33S", "quadrupole_coupling_size_MHz": 17.8, "highest_NQR_line_MHz": 9.19}}}, "ground_state": {"method": "r²SCAN+rVV10", "program": "dft", "energy_above_hull_meV_per_atom": 0, "magnetic_order": "none"}, "notes_on_the_results": {"notes": ["By Löwdin's projections in the DFT code, Ir1's d orbitals hold 7.74 electrons, and dxy + dx²−y² − (dxz + dyz)/2 − dz² is +0.11, with z along the axis of Vzz; Ir2's d orbitals hold 7.74 electrons, and dxy + dx²−y² − (dxz + dyz)/2 − dz² is +0.12, with z along the axis of Vzz. These counts move charge from anions to cations, so they compare only between sites with like neighbours, and to about 0.03 electron. A positive imbalance makes Vzz more positive, but uneven p orbitals, which aren't counted, often outweigh it.", "The gradient at Ir1 and Ir2 is less sure than the known error says.", "The remaining notes are on the crystal's structure and ground state.", "At its size, the gap in r²SCAN+rVV10 is typically 20 to 40% too narrow, by our tests, and can be under half the real one."]}, "run_times": {"this_property": ["r²SCAN+rVV10 single point with electric field gradients (24 atoms, 96 k-points): 2.8 min on 4 vCPUs (Intel Xeon).", "r²SCAN+rVV10 single point (24 atoms, 96 k-points): 27 s on 16 vCPUs (AMD EPYC).", "Together these used 18 vCPU-minutes."]}}